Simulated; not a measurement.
{"formula": "CaHg3Cl8", "space_group": "Cm", "property": "Bader charges", "method": {"name": "r²SCAN+rVV10, with Bader's analysis of the density", "program": "our DFT code", "known_error": "In our tests on over 100 crystals, our DFT code's and VASP's mean charges of an element differed by 0.01 e in the median, and by about 0.3 e at most, in perchlorates, where our DFT code's match a calculation with all the electrons."}, "notes": ["Sites are numbered by element in the order of the structure's list, and are given only where an element's atoms differ by 0.05 e or more.", "A Bader charge is not an oxidation state: in a salt it's usually smaller, and in an alloy it also counts how the atoms share the space.", "Our own script averages the atoms' charges, and gives any maximum of the density on a bond between two like atoms of a non-metal or metalloid to those atoms.", "The values leave out spin–orbit coupling.", "The remaining notes are on the crystal's structure and ground state.", "The gap of a halide in r²SCAN+rVV10 is typically 25 to 35% too narrow, by our tests."], "values": {"mean_charges_e": {"Ca": 1.6, "Hg": 0.93, "Cl": -0.55}, "charges_of_unlike_sites_e": {"Cl1": -0.54, "Cl2": -0.61, "Cl3": -0.42, "Cl4": -0.41, "Cl5": -0.65, "Cl6": -0.49, "Cl7": -0.67, "Cl8": -0.58}, "mean_basin_volumes_Å3": {"Ca": 13.2, "Hg": 21.7, "Cl": 31.0}}, "structure": {"cell": {"a": 18.546, "b": 5.531, "c": 7.918, "beta": 108.12}, "sites": [["Ca", "2a", 0, 0, 0], ["Hg", "2a", 0.0217, 0, 0.5332], ["Hg", "2a", 0.3512, 0, 0.0581], ["Hg", "2a", 0.3622, 0, 0.557], ["Cl", "2a", 0.0964, 0, 0.3319], ["Cl", "2a", 0.1089, 0, 0.8497], ["Cl", "2a", 0.2649, 0, 0.2318], ["Cl", "2a", 0.2723, 0, 0.7187], ["Cl", "2a", 0.4754, 0, 0.9782], ["Cl", "2a", 0.4758, 0, 0.4617], ["Cl", "2a", 0.8817, 0, 0.128], ["Cl", "2a", 0.9039, 0, 0.6435]], "relaxed_in": "r²SCAN+rVV10", "starting_structure": "a calculated one from the Alexandria database"}, "ground_state": {"method": "r²SCAN+rVV10", "program": "our DFT code", "energy_above_hull_meV_per_atom": 85, "magnetic_order": "none"}, "notes_on_the_results": {"notes": ["The basins leave out 16% of the cell, where the density is under 0.001 electrons per bohr³."]}, "run_times": {"this_property": ["Our DFT code, r²SCAN+rVV10 single point with Bader charges (12 atoms, 120 k-points): 26 s on 16 vCPUs (Intel Xeon)."]}}